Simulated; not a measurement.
{"series": "Crystals in Cmcm with 2 Ba, 4 In and 2 X in the primitive cell: Hall coefficients", "what_changes": "the element X, and at times its site or the structure's type", "about": "These values are gathered from the members' own records, and the series may have further members that aren't given here. A pair of members is compared in the methods that have both. The methods disagree on it if two put it in opposite orders, each by more than any stated margin, and it's otherwise too close to tell if one is within that margin. Signs are counted likewise. A percentage is null where the mean size is within the margin. Agreement between methods doesn't show that they're right.", "quantities": [{"quantity": "the mean weak-field Hall coefficient at 295 K, for equal mean free paths, in 1e-10 m³/C", "methods_and_checks": ["Plane-wave PAW DFT, on perfect crystals at zero pressure, some of which may really be disordered, or stable only at another pressure or temperature. The main method is r²SCAN. Every method takes the main one's 0 K lattice. The transport is semiclassical, and the scattering isn't calculated: all states are assumed to have equal paths. The mean is a third of the Hall tensor's trace, and is negative for electrons. Our Hall coefficients missed their lab check, which was fixed beforehand for equal paths. In 15 nonmagnetic compounds at room temperature, two of them silicides and none an aluminide, the main method's differed from the measured ones by a median 59%, with one sign wrong, and 5 of 14 elements' signs were wrong too. For equal times the compounds' differed by 57%, with no sign wrong. With the phonons' own scattering they differed by 39%, with no sign wrong, in the 14 that gave a value. Most of the measurements are of films or were read off figures, and three doubtful ones were left out. Other studies of three of our worst misses, which we looked for only afterwards, differ from those used by up to tenfold and lie nearer to ours, so these figures may overstate our errors up to twofold."], "members": [{"member": "BaRhIn2 (Cmcm)", "note": "In HSE06 the program warned of a possible lower state, with a gap or unpaired spins, though true metals can get that warning too. None was searched for. In r²SCAN its bands' parts of the mean Hall coefficient for equal paths nearly cancel, so unequal scattering could change even its sign.", "r²SCAN": 0.502, "PBEsol": 0.171, "LAK": 0.548, "HSE06": 0.148, "r²SCAN with spin–orbit coupling": 0.874}, {"member": "BaIrIn2 (Cmcm)", "note": "In HSE06 the program warned of a possible lower state, with a gap or unpaired spins, though true metals can get that warning too. None was searched for. For a field along at least one axis, the Hall coefficient's sign depends on the scattering. In r²SCAN its ρλ differs 2.1-fold between directions, so a polycrystal's Hall coefficient can lie far from this mean.", "r²SCAN": 1.68, "PBEsol": 1.21, "LAK": 2.36, "HSE06": 1.18, "r²SCAN with spin–orbit coupling": 2.19}, {"member": "BaPtIn2 (Cmcm)", "note": "The mean Hall coefficient's sign depends on the scattering: r²SCAN's for equal paths is the opposite of that for equal times, and so may be wrong. In r²SCAN its bands' parts of the mean Hall coefficient for equal paths nearly cancel, so unequal scattering could change even its sign.", "r²SCAN": -0.683, "PBEsol": -1.22, "LAK": -0.544, "HSE06": -0.766, "r²SCAN with spin–orbit coupling": -0.368}], "agreement": {"margin": 0.05, "all methods": {"on_each_member's_sign": {"agree": 3, "disagree": 0}, "on_each_pair's_order": {"agree": 3, "disagree": 0}}, "PBEsol against r²SCAN": {"on_each_member's_sign": {"agree": 3, "disagree": 0}, "on_each_pair's_order": {"agree": 3, "disagree": 0}, "mean_difference": -0.446, "mean_absolute_difference_as_percent_of_the_mean_size": 46.7, "mean_absolute_difference_in_changes_between_members_as_percent_of_their_mean_size": 8.7}, "LAK against r²SCAN": {"on_each_member's_sign": {"agree": 3, "disagree": 0}, "on_each_pair's_order": {"agree": 3, "disagree": 0}, "mean_difference": 0.288, "mean_absolute_difference_as_percent_of_the_mean_size": 30.2, "mean_absolute_difference_in_changes_between_members_as_percent_of_their_mean_size": 26.8}, "HSE06 against r²SCAN": {"on_each_member's_sign": {"agree": 3, "disagree": 0}, "on_each_pair's_order": {"agree": 3, "disagree": 0}, "mean_difference": -0.312, "mean_absolute_difference_as_percent_of_the_mean_size": 32.7, "mean_absolute_difference_in_changes_between_members_as_percent_of_their_mean_size": 17.6}, "r²SCAN with spin–orbit coupling against r²SCAN": {"on_each_member's_sign": {"agree": 3, "disagree": 0}, "on_each_pair's_order": {"agree": 3, "disagree": 0}, "mean_difference": 0.399, "mean_absolute_difference_as_percent_of_the_mean_size": 41.8, "mean_absolute_difference_in_changes_between_members_as_percent_of_their_mean_size": 8.3}}}, {"quantity": "the mean weak-field Hall coefficient at 295 K, for equal relaxation times, in 1e-10 m³/C", "methods_and_checks": ["Plane-wave PAW DFT, on perfect crystals at zero pressure, some of which may really be disordered, or stable only at another pressure or temperature. The main method is r²SCAN. Every method takes the main one's 0 K lattice. The transport is semiclassical, and the scattering isn't calculated: all states are assumed to have equal times. The mean is a third of the Hall tensor's trace, and is negative for electrons. Our Hall coefficients missed their lab check, which was fixed beforehand for equal paths. In 15 nonmagnetic compounds at room temperature, two of them silicides and none an aluminide, the main method's differed from the measured ones by a median 59%, with one sign wrong, and 5 of 14 elements' signs were wrong too. For equal times the compounds' differed by 57%, with no sign wrong. With the phonons' own scattering they differed by 39%, with no sign wrong, in the 14 that gave a value. Most of the measurements are of films or were read off figures, and three doubtful ones were left out. Other studies of three of our worst misses, which we looked for only afterwards, differ from those used by up to tenfold and lie nearer to ours, so these figures may overstate our errors up to twofold."], "members": [{"member": "BaRhIn2 (Cmcm)", "note": "In HSE06 the program warned of a possible lower state, with a gap or unpaired spins, though true metals can get that warning too. None was searched for. In r²SCAN its bands' parts of the mean Hall coefficient for equal paths nearly cancel, so unequal scattering could change even its sign.", "r²SCAN": 2.05, "PBEsol": 1.7, "LAK": 1.84, "HSE06": 1.83, "r²SCAN with spin–orbit coupling": 2.49}, {"member": "BaIrIn2 (Cmcm)", "note": "In HSE06 the program warned of a possible lower state, with a gap or unpaired spins, though true metals can get that warning too. None was searched for. For a field along at least one axis, the Hall coefficient's sign depends on the scattering. In r²SCAN its ρλ differs 2.1-fold between directions, so a polycrystal's Hall coefficient can lie far from this mean.", "r²SCAN": 3.06, "PBEsol": 2.37, "LAK": 3.38, "HSE06": 2.9, "r²SCAN with spin–orbit coupling": 4.35}, {"member": "BaPtIn2 (Cmcm)", "note": "The mean Hall coefficient's sign depends on the scattering: r²SCAN's for equal paths is the opposite of that for equal times, and so may be wrong. In r²SCAN its bands' parts of the mean Hall coefficient for equal paths nearly cancel, so unequal scattering could change even its sign.", "r²SCAN": 1.51, "PBEsol": 1.3, "LAK": 1.62, "HSE06": 1.33, "r²SCAN with spin–orbit coupling": 1.85}], "agreement": {"margin": 0.05, "all methods": {"on_each_member's_sign": {"agree": 3, "disagree": 0}, "on_each_pair's_order": {"agree": 3, "disagree": 0}}, "PBEsol against r²SCAN": {"on_each_member's_sign": {"agree": 3, "disagree": 0}, "on_each_pair's_order": {"agree": 3, "disagree": 0}, "mean_difference": -0.417, "mean_absolute_difference_as_percent_of_the_mean_size": 18.9, "mean_absolute_difference_in_changes_between_members_as_percent_of_their_mean_size": 31.0}, "LAK against r²SCAN": {"on_each_member's_sign": {"agree": 3, "disagree": 0}, "on_each_pair's_order": {"agree": 3, "disagree": 0}, "mean_difference": 0.0733, "mean_absolute_difference_as_percent_of_the_mean_size": 9.7, "mean_absolute_difference_in_changes_between_members_as_percent_of_their_mean_size": 34.2}, "HSE06 against r²SCAN": {"on_each_member's_sign": {"agree": 3, "disagree": 0}, "on_each_pair's_order": {"agree": 3, "disagree": 0}, "mean_difference": -0.187, "mean_absolute_difference_as_percent_of_the_mean_size": 8.5, "mean_absolute_difference_in_changes_between_members_as_percent_of_their_mean_size": 3.9}, "r²SCAN with spin–orbit coupling against r²SCAN": {"on_each_member's_sign": {"agree": 3, "disagree": 0}, "on_each_pair's_order": {"agree": 3, "disagree": 0}, "mean_difference": 0.69, "mean_absolute_difference_as_percent_of_the_mean_size": 31.3, "mean_absolute_difference_in_changes_between_members_as_percent_of_their_mean_size": 61.3}}}, {"quantity": "the transverse magnetoresistance at 295 K, in 10 T and for a path of 10 nm, in %", "methods_and_checks": ["Plane-wave PAW DFT, on perfect crystals at zero pressure, some of which may really be disordered, or stable only at another pressure or temperature. The main method is r²SCAN. Every method takes the main one's 0 K lattice. The transport is semiclassical, and the scattering isn't calculated: all states are assumed to have equal paths. It's a mean over three axes at right angles, and has no lab check."], "members": [{"member": "BaRhIn2 (Cmcm)", "note": "In HSE06 the program warned of a possible lower state, with a gap or unpaired spins, though true metals can get that warning too. None was searched for.", "r²SCAN": 2.6, "PBEsol": 2.6, "LAK": 2.5, "HSE06": 2.6, "r²SCAN with spin–orbit coupling": 2.5}, {"member": "BaIrIn2 (Cmcm)", "note": "In HSE06 the program warned of a possible lower state, with a gap or unpaired spins, though true metals can get that warning too. None was searched for.", "r²SCAN": 2.8, "PBEsol": 2.9, "LAK": 2.8, "HSE06": 2.7, "r²SCAN with spin–orbit coupling": 2.5}, {"member": "BaPtIn2 (Cmcm)", "r²SCAN": 1.5, "PBEsol": 1.7, "LAK": 1.3, "HSE06": 1.4, "r²SCAN with spin–orbit coupling": 1.7}], "agreement": {"margin": 0.01, "all methods": {"on_each_member's_sign": {"agree": 3, "disagree": 0}, "on_each_pair's_order": {"agree": 2, "disagree": 0, "too_close_to_tell": 1}}, "PBEsol against r²SCAN": {"on_each_member's_sign": {"agree": 3, "disagree": 0}, "on_each_pair's_order": {"agree": 3, "disagree": 0}, "mean_difference": 0.1, "mean_absolute_difference_as_percent_of_the_mean_size": 4.3, "mean_absolute_difference_in_changes_between_members_as_percent_of_their_mean_size": 15.4}, "LAK against r²SCAN": {"on_each_member's_sign": {"agree": 3, "disagree": 0}, "on_each_pair's_order": {"agree": 3, "disagree": 0}, "mean_difference": -0.1, "mean_absolute_difference_as_percent_of_the_mean_size": 4.3, "mean_absolute_difference_in_changes_between_members_as_percent_of_their_mean_size": 15.4}, "HSE06 against r²SCAN": {"on_each_member's_sign": {"agree": 3, "disagree": 0}, "on_each_pair's_order": {"agree": 3, "disagree": 0}, "mean_difference": -0.0667, "mean_absolute_difference_as_percent_of_the_mean_size": 2.9, "mean_absolute_difference_in_changes_between_members_as_percent_of_their_mean_size": 7.7}, "r²SCAN with spin–orbit coupling against r²SCAN": {"on_each_member's_sign": {"agree": 3, "disagree": 0}, "on_each_pair's_order": {"agree": 2, "disagree": 0, "too_close_to_tell": 1}, "mean_difference": -0.0667, "mean_absolute_difference_as_percent_of_the_mean_size": 8.7, "mean_absolute_difference_in_changes_between_members_as_percent_of_their_mean_size": 38.5}}}]}